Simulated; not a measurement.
{"formula": "BaCa2LaIn4", "space_group": "R-3m", "property": "optical response and colour of a metal", "method": {"name": "r²SCAN", "program": "dft", "known_error": "In our tests on 21 metals, its reflectance near 633 nm missed the measured one by 4 percentage points in the median, but by 19 to 28 in copper, TiN and AuAl₂, and in an earlier test by 38 in VN."}, "notes": ["The spectrum is that of independent particles, without local fields or spin–orbit coupling. The free electrons' damping isn't calculated, but taken as 0.1 eV. The transitions between bands are smeared by 0.1 eV, and their lifetimes, which would smooth peaks and dips, are left out.", "A reflectance is a flat surface's at normal incidence, and the colour is that of its mirror reflection in daylight. They and ε are means over polarisations. The film is free-standing and has that mean ε, and the sunlight is AM1.5G. The sphere is far smaller than the wavelength, and a value for a range is a mean over photon energy.", "r²SCAN misplaces the f levels of La, so the transitions from or to them are unreliable.", "The lowest plasmon is taken as the first energy at which ε₁ rises through zero with an ε₂ under 2, or under 5 if that zero is sharp. The strongest peak of energy loss can lie far higher. Over 8 eV ε₁ often grazes zero, so the plasmon can be many eV wide, and another zero could have counted. Its energy hasn't been tested against measurement."], "values": {"unscreened_plasma_energy_of_free_electrons_eV": 3.96, "polarisation_of_plasmon_and_onset": "none, as they are those of the mean ε", "lowest_plasmon_eV": 9.97, "interband_onset_eV": null, "reflectance_percent": {"450 nm": 64, "550 nm": 63, "633 nm": 63, "650 nm": 62}, "permittivity_at_633_nm": {"ε1": -8.0, "ε2": 21}, "interband_ε2": {"0.5 eV": 54, "0.75 eV": 31, "1 eV": 18, "1.25 eV": 19, "1.5 eV": 22, "2 eV": 20, "3 eV": 6.7, "5 eV": 5.3}, "plasmonic_quality_−ε1/ε2_at_633_nm": 0.37, "colour_CIELAB": {"L*": 84, "a*": -1, "b*": 0, "C*": 1}, "sunlight_absorbed_by_an_opaque_piece_percent": 37, "daylight_through_a_10_nm_film_percent": 25, "width_of_hyperbolic_range_eV": 0.0, "absorption_of_a_small_sphere_in_water_um2_per_um3": {"400 to 700 nm": 22, "700 to 1350 nm": 6.4}, "mean_interband_ε2_from_800_to_2500_nm": 25}, "structure": {"cell": {"a": 5.609, "c": 27.865}, "sites": [["Ba", "3a", 0, 0, 0], ["Ca", "6c", 0, 0, 0.2495], ["La", "3b", 0, 0, 0.5], ["In", "6c", 0, 0, 0.1262], ["In", "6c", 0, 0, 0.3813]], "relaxed_in": "r²SCAN", "starting_structure": "a calculated one from the Alexandria database"}, "ground_state": {"method": "r²SCAN", "program": "dft", "energy_above_hull_meV_per_atom": 38, "magnetic_order": "none"}, "notes_on_the_results": {"notes": ["With the transitions between bands, the lowest plasmon lies at 9.97 eV, where the mean ε₁ rises through zero and ε₂, with the free electrons' part, is 0.46.", "Up to 8 eV, the mean ε₂ of the transitions between bands has local peaks of 24 at 1.7 eV and 3.1 at 6.7 eV. It is already over 1 at 0.3 eV, the lowest energy that is looked at, so no onset is given. A clear window, in which it stays under 1 just above the plasmon, is looked for only where the plasmon lies under 5 eV.", "Between 0.5 and 5 eV, a small sphere of it in water absorbs with its most prominent peak at 3.71 eV, where its cross-section for each volume is 89 μm² per μm³ and ε is −3.1 + 4.2i for the polarisation that absorbs most. The sphere's plasmon needs ε₁ near −3.5 and a small ε₂.", "From 1.24 eV to 1.54 eV, ε₁ is negative for one polarisation and positive for another. But to count as hyperbolic it has to be larger in size than ε₂ in both, and no such range is 0.05 eV wide. Within that stretch it comes nearest at 1.36 eV, where ε is −2.2 + 21i across c and 2.3 + 23i along c."]}, "run_times": {"this_property": ["r²SCAN single point with independent-particle optics (8 atoms, 256 k-points, 144 bands, k·p interpolation between the k-points): 78 s on 4 vCPUs (AMD EPYC)."]}}